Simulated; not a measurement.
{"formula": "CaNiCu", "space_group": "Cm", "property": "Bader charges", "method": {"name": "r²SCAN, with Bader's analysis of the density", "program": "our DFT code", "known_error": "In our tests on over 100 crystals, our DFT code's and VASP's mean charges of an element differed by 0.01 e in the median, and by about 0.3 e at most, in perchlorates, where our DFT code's match a calculation with all the electrons."}, "notes": ["Sites are numbered by element in the order of the structure's list, and are given only where an element's atoms differ by 0.05 e or more.", "A Bader charge is not an oxidation state: in a salt it's usually smaller, and in an alloy it also counts how the atoms share the space.", "Our own script averages the atoms' charges, and gives any maximum of the density on a bond between two like atoms of a non-metal or metalloid to those atoms.", "Electrons between the atoms, as in an electride, count as an atom's unless the density has a maximum there."], "caution": "The crystal's structure or ground state is in some doubt; see the notes after the results.", "values": {"mean_charges_e": {"Ca": 1.33, "Ni": -0.73, "Cu": -0.6}, "charges_of_unlike_sites_e": {"Ni1": -0.69, "Ni2": -0.77, "Cu1": -0.65, "Cu2": -0.55}, "mean_basin_volumes_Å3": {"Ca": 14.4, "Ni": 20.2, "Cu": 20.0}}, "structure": {"cell": {"a": 10.328, "b": 4.039, "c": 5.593, "beta": 110.31}, "sites": [["Ca", "2a", 0, 0, 0], ["Ca", "2a", 0.2176, 0, 0.6113], ["Ni", "2a", 0.3128, 0, 0.1786], ["Ni", "2a", 0.71, 0, 0.991], ["Cu", "2a", 0.506, 0, 0.5954], ["Cu", "2a", 0.8856, 0, 0.4108]], "relaxed_in": "r²SCAN", "starting_structure": "a calculated one from the Alexandria database"}, "ground_state": {"method": "r²SCAN", "program": "our DFT code", "energy_above_hull_meV_per_atom": 53, "magnetic_order": "none"}, "notes_on_the_results": {"notes": ["The remaining notes are on the crystal's structure and ground state.", "Another structure of this formula, one from OQMD in space group Imma, lies 46 meV per atom below the crystal."]}, "run_times": {"this_property": ["Our DFT code, r²SCAN single point with Bader charges (6 atoms, 784 k-points): 88 s on 4 vCPUs (Intel Xeon)."]}}